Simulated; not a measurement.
{"formula": "BaY2O4", "space_group": "Cmcm", "property": "electric field gradients and quadrupole couplings", "method": {"name": "r²SCAN", "program": "dft", "known_error": "In our tests on 74 crystals, 83 quadrupole couplings of various elements lay typically 10% from the measured ones, and within 25% four times in five, though small ones can be far off."}, "notes": ["The gradients are for atoms at rest. Vzz is the tensor's principal value of largest size. A coupling is the size of eQVzz/h, for the isotope's tabulated quadrupole moment Q (Stone, IAEA, INDC(NDS)-0833, 2021). A site's number counts its element's sites in the structure's order.", "The remaining notes are on the crystal's structure and ground state.", "The gap in r²SCAN is typically 20 to 30% too narrow, by our tests."], "caution": "Some of these results are doubtful; see the notes after them.", "values": {"sites": {"Ba": {"Vzz_1e21_V_per_m2": -6.23, "asymmetry": 0.76, "isotope": "137Ba", "quadrupole_coupling_size_MHz": 35.6, "highest_NQR_line_MHz": 19.4}, "Y": {"Vzz_1e21_V_per_m2": -7.53, "asymmetry": 0.98}, "O1": {"Vzz_1e21_V_per_m2": -1.32, "asymmetry": 0.79, "Vzz_axis": "at 45° to its shortest bond (to Y)", "isotope": "17O", "quadrupole_coupling_size_MHz": 0.816, "highest_NQR_line_MHz": 0.224}, "O2": {"Vzz_1e21_V_per_m2": 1.13, "asymmetry": 0.07, "Vzz_axis": "along b", "isotope": "17O", "quadrupole_coupling_size_MHz": 0.702, "highest_NQR_line_MHz": 0.211}, "O3": {"Vzz_1e21_V_per_m2": -1.52, "asymmetry": 0.64, "Vzz_axis": "towards a neighbouring Y", "isotope": "17O", "quadrupole_coupling_size_MHz": 0.942, "highest_NQR_line_MHz": 0.264}}}, "structure": {"cell": {"a": 3.429, "b": 11.31, "c": 11.411}, "sites": [["Ba", "4c", 0, 0.1124, 0.25], ["Y", "8f", 0, 0.3656, 0.0708], ["O", "4a", 0, 0, 0], ["O", "4c", 0, 0.44, 0.25], ["O", "8f", 0, 0.261, 0.6022]], "relaxed_in": "r²SCAN", "starting_structure": "a calculated one from the Alexandria database"}, "ground_state": {"method": "r²SCAN", "program": "dft", "energy_above_hull_meV_per_atom": 44, "magnetic_order": "none"}, "notes_on_the_results": {"notes": ["By Löwdin's projections, O1's p orbital along the axis of Vzz holds 1.69 electrons, and the two across it 1.67 each on average; O2's p orbital along the axis of Vzz holds 1.65 electrons, and the two across it 1.68 each on average; O3's p orbital along the axis of Vzz holds 1.69 electrons, and the two across it 1.66 each on average. These counts move charge from anions to cations, so they compare only between sites with like neighbours, and to about 0.03 electron. In our tests an imbalance of under 0.2 electron followed the gradient poorly.", "Where the asymmetry is near 1, Vzz's sign and axis say little.", "The remaining notes are on the crystal's structure and ground state.", "The crystal lies 44 meV per atom above another structure of this formula, one from the Materials Project in space group Pnma."]}, "run_times": {"this_property": ["r²SCAN single point with electric field gradients (14 atoms, 192 k-points): 17 s on 4 vCPUs (AMD EPYC).", "r²SCAN single point (14 atoms, 192 k-points): 24 s on 4 vCPUs (AMD EPYC).", "Together these used 2.7 vCPU-minutes."]}}